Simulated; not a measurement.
{"formula": "BaCuF6", "space_group": "R-3m", "property": "phonon spectrum", "method": {"name": "harmonic phonons by finite displacements in r²SCAN", "program": "Our DFT code for the forces and phonopy 4.13 for the dynamical matrices, with our own scripts for the force constants, their interpolation and the sums", "known_error": "In our tests of r²SCAN, 11 of 136 crystals with a measured structure had an imaginary mode, and in 7 crystals whose lowest mode was at 20i to 73i cm⁻¹, VASP's lay within 9 cm⁻¹ of it. Those tests had phonopy's usual interpolation, and not this one, which hasn't been tested against measurement. It's least sure for the softest sound waves, which it can make too stiff or too soft, above all in layers, chains or molecules."}, "notes": ["The force constants are from frozen waves at 4 distinct wavevectors, on a superlattice that is at least 9 Å across.", "The electrons are smeared by 0.15 eV, which weakens any anomaly that comes from the Fermi surface.", "The zone's boundary is listed only where a wave doubles the cell.", "The k-points can move a metal's low modes far: in our tests a denser mesh raised one by half in one metal, and made a large imaginary one real in another.", "The spectrum is that of this magnetic state, and weak moments that the real metal lacks could hide an instability.", "A negative frequency is an imaginary one.", "Wavevectors q are in the reciprocal axes of the conventional cell. After ≡ comes the shortest equivalent one.", "The remaining notes are on the crystal's structure and ground state.", "Without a U, r²SCAN can turn an insulating oxide or halide with moments into a metal.", "r²SCAN can give a metal moments that are too large, or that the real one lacks, and can choose the wrong order."], "caution": "Some of these results are doubtful; see the notes after them.", "values": {"has_imaginary_modes": true, "most_imaginary_frequency_cm-1": -251, "most_imaginary_at": "q = (0, 1/2, 1) ≡ (1/2, 1/2, 0)", "highest_frequency_cm-1": 597, "optical_frequencies_at_gamma_cm-1": [-28, 82, 82, 97, 97, 144, 176, 176, 221, 247, 247, 278, 278, 284, 284, 287, 334, 530, 556, 556, 559], "frequencies_at_zone_boundary_cm-1": {"q = (0, 1/2, 1) ≡ (1/2, 1/2, 0)": [-251, 42, 66, 86, 93, 107, 110, 124, 126, 144, 185, 212, 236, 241, 259, 281, 285, 301, 327, 342, 412, 547, 573, 574], "q = (1/2, 0, 1/2)": [-218, -189, 60, 71, 77, 84, 97, 98, 128, 132, 159, 203, 245, 247, 258, 276, 285, 286, 296, 346, 444, 558, 559, 597], "q = (0, 0, 3/2) ≡ (0, 1, 1/2)": [-51, -51, 99, 108, 110, 110, 117, 117, 137, 165, 204, 204, 240, 240, 288, 294, 294, 294, 294, 364, 408, 551, 551, 575]}, "dispersion_cm-1": {"(ζ, 0, 0)": {"ζ = 0": [-28, 0, 0, 0, 82, 82, 97, 97, 144, 176, 176, 221, 247, 247, 278, 278, 284, 284, 287, 334, 530, 556, 556, 559], "ζ = 3/8*": [-140, -49, 37, 50, 68, 80, 96, 114, 135, 159, 174, 210, 245, 247, 267, 276, 288, 290, 296, 340, 468, 549, 566, 576], "ζ = 3/4*": [-188, -96, 57, 77, 87, 100, 120, 123, 129, 149, 160, 191, 238, 243, 262, 282, 294, 297, 303, 348, 410, 554, 572, 581], "ζ = 9/8*": [-185, -102, 58, 87, 91, 102, 118, 120, 132, 145, 154, 191, 239, 241, 266, 277, 293, 301, 302, 350, 402, 560, 569, 584], "ζ = 3/2": [-251, 42, 66, 86, 93, 107, 110, 124, 126, 144, 185, 212, 236, 241, 259, 281, 285, 301, 327, 342, 412, 547, 573, 574]}, "(ζ, ζ, 0)": {"ζ = 0": [-28, 0, 0, 0, 82, 82, 97, 97, 144, 176, 176, 221, 247, 247, 278, 278, 284, 284, 287, 334, 530, 556, 556, 559], "ζ = 1/6*": [-117, 28, 34, 42, 56, 73, 99, 109, 137, 161, 177, 215, 247, 247, 268, 276, 287, 288, 294, 338, 487, 551, 563, 572], "ζ = 1/4*": [-174, 40, 40, 43, 76, 92, 95, 111, 131, 154, 183, 209, 245, 245, 264, 279, 287, 293, 299, 341, 457, 548, 567, 576], "ζ = 1/3*": [-216, 42, 54, 62, 90, 97, 107, 112, 126, 148, 188, 206, 241, 242, 262, 281, 286, 299, 309, 342, 432, 547, 571, 576], "ζ = 1/2": [-251, 42, 66, 86, 93, 107, 110, 124, 126, 144, 185, 212, 236, 241, 259, 281, 285, 301, 327, 342, 412, 547, 573, 574]}, "(0, 0, ζ)": {"ζ = 0": [-28, 0, 0, 0, 82, 82, 97, 97, 144, 176, 176, 221, 247, 247, 278, 278, 284, 284, 287, 334, 530, 556, 556, 559], "ζ = 3/8*": [-158, -158, 29, 44, 44, 86, 94, 94, 118, 158, 158, 217, 246, 246, 275, 275, 280, 287, 287, 339, 470, 565, 565, 584], "ζ = 5/8*": [-208, -208, 57, 57, 60, 86, 94, 94, 130, 151, 151, 209, 243, 243, 272, 272, 282, 292, 292, 342, 427, 571, 571, 591], "ζ = 3/4*": [-204, -204, 70, 70, 74, 74, 99, 99, 141, 147, 147, 204, 242, 242, 272, 272, 287, 295, 295, 343, 413, 571, 571, 591], "ζ = 9/8*": [-103, -103, 61, 96, 96, 112, 126, 126, 143, 150, 150, 184, 240, 240, 273, 273, 293, 302, 302, 356, 402, 560, 560, 581], "ζ = 3/2": [-51, -51, 99, 108, 110, 110, 117, 117, 137, 165, 204, 204, 240, 240, 288, 294, 294, 294, 294, 364, 408, 551, 551, 575]}}, "density_of_states": {"bin_width_cm-1": 40, "percent_of_modes": [1, 9, 15, 9, 6, 5, 13, 14, 4, 0, 3, 1, 0, 5, 8], "percent_imaginary": 7.7}, "mean_frequency_cm-1": null, "zero_point_energy_meV_per_atom": null, "vibrational_entropy_J_per_K_mol_atoms": null, "isochoric_heat_capacity_J_per_K_mol_atoms": null}, "structure": {"cell": {"a": 7.373, "c": 6.968}, "sites": [["Ba", "3a", 0, 0, 0], ["Cu", "3b", 0, 0, 0.5], ["F", "18h", 0.114, 0.886, 0.6572]], "relaxed_in": "r²SCAN", "starting_structure": "a calculated one, made by putting other elements into a structure from the Materials Project or the Crystallography Open Database and relaxing it with the learned potential PET-OMat"}, "ground_state": {"method": "r²SCAN", "program": "our DFT code", "energy_above_hull_meV_per_atom": 11, "magnetic_order": "ferromagnetic", "kind_of_order_is_decided_in_this_method": false}, "notes_on_the_results": {"notes": ["For the interpolation, each force constant is shared among its pair's periodic images, with weights that fall as the seventh power of their distance, and the shares are then adjusted to meet Born and Huang's conditions of rotational invariance and zero stress. That leaves the modes at the superlattice's own wavevectors as they were calculated.", "The imaginary modes weren't calculated again with more k-points, although too few can make one where the bands are steep.", "There are imaginary modes at 4 of the 4 wavevectors that were calculated. The lowest calculated mode is 251i cm⁻¹ at q = (0, 1/2, 1) ≡ (1/2, 1/2, 0). It has 100% of its kinetic energy on F. F moves furthest. So in r²SCAN the crystal would distort at 0 K, but that functional can invent such a mode in a magnetic metal. In our test it gave a stable ferromagnet (hcp Co) a mode of about 250i cm⁻¹ in two codes, where PBEsol has a real one at 266 cm⁻¹.", "The sums over the modes don't count as values, since they need every mode to be real. With every imaginary mode, which is 7.7% of all, taken as a real one of the same size, the sums over the zone give a mean frequency of 243 cm⁻¹, a zero-point energy of 45.2 meV per atom, and at 298 K an entropy of 28.4 and a heat capacity of 21.7 J/(K·mol of atoms). The lowest gap in the spectrum runs from 221 to 236 cm⁻¹.", "It's calculated as a metal, without LO–TO splitting, so if the real crystal has a gap, the top of each band of modes may be too low.", "The forces are those of its calculated ferromagnetic order at 0 K.", "The dispersion's lines are in the reciprocal axes of the conventional cell, and run from Γ up to the wave that doubles the primitive cell. A point with * is interpolated, which is least sure for the lowest branches, and can make a real mode imaginary, or an imaginary one real. On a superlattice under 10 Å across, a low mode with * can be off by half or more, as one was in our test of HfVGe.", "The remaining notes are on the crystal's structure and ground state.", "The magnetic order is undecided, since the lowest states are too close to rank with confidence.", "The Cu ions lie on a symmetry axis and, by a rough count from the net moment, may have their d level partly filled. Uniform strains that split it led to no clearly lower state, but no run started from a Jahn–Teller distortion that alternates from ion to ion. So r²SCAN could have missed a gap that needs such a distortion, or an order of the orbitals or charges."]}, "run_times": {"this_property": ["Our DFT code, r²SCAN single point, 28 runs (spin-polarised): from 12 s (8 atoms, 10×10×10 k-mesh) to 1.7 min (16 atoms, 500 k-points) on 16 vCPUs (AMD EPYC), summing to 31 min.", "phonopy, phonon spectrum and thermal properties from given force constants (8 atoms): 2 s on 4 vCPUs (Intel Xeon).", "phonopy, phonon spectrum and thermal properties from given force constants (8 atoms): 1 s on 1 vCPU (Intel Xeon).", "phonopy, phonon density of states from given force constants (8 atoms): 1 s on 1 vCPU (Intel Xeon).", "phonopy, phonon dispersion from given force constants (8 atoms): 1 s on 1 vCPU (Intel Xeon).", "Together these used 8.2 vCPU-hours."]}}